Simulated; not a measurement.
{"formula": "LaCu2Al2", "space_group": "I4/mmm", "property": "relaxed structure and formation energy", "method": {"name": "r²SCAN", "program": "dft", "known_error": "On alloys and other crystals with few anions or none in our tests, it missed measured formation enthalpies by 0.05 eV per atom and volumes by 1.5% on average. Its competing phases and elements may have used any of our builds. Put on one zero, their energies agreed within 0.13 meV per atom in nine of ten, but about one magnetic run in fifty ended in another state."}, "notes": ["A learned potential took the relaxation's first steps, and DFT finished it. No distortion of lower symmetry was looked for, except any that an order of spins or orbitals brings, so the crystal may be unstable against one.", "The hull is built from a list of measured and predicted phases of these elements, in the same method. Most of those were relaxed by a learned potential and then loosely by DFT, which in a few left the potential's cell as it was.", "In our tests the cohesive energies of 22 transition metals missed by 0.4 eV per atom on average, and a compound carries its elements' errors in proportion.", "The states at the Fermi level are averaged over about 0.1 eV.", "The formation energy is relative to double hcp La, fcc Cu and fcc Al.", "Our list of phases has no other structure of this formula, so none was compared."], "structure": {"cell": {"a": 4.142, "c": 10.865}, "sites": [["La", "2a", 0, 0, 0], ["Cu", "4e", 0, 0, 0.3819], ["Al", "4d", 0, 0.5, 0.25]], "relaxed_in": "r²SCAN", "before_relaxation": {"source": "a calculated one from the Alexandria database", "space_group": "I4/mmm", "cell": {"a": 4.152, "c": 10.959}, "sites": [["La", "2a", 0, 0, 0], ["Cu", "4e", 0, 0, 0.383], ["Al", "4d", 0, 0.5, 0.25]]}}, "values": {"formation_energy_eV_per_atom": -0.419, "energy_above_hull_meV_per_atom": 19, "cohesive_energy_eV_per_atom": 4.2, "band_gap_eV": 0.0, "states_at_fermi_level_per_eV_per_atom": 0.56, "unenhanced_sommerfeld_coefficient_mJ_per_K2_per_mol_of_atoms": 1.33, "density_g_per_cm3": 5.7, "volume_Å3_per_atom": 18.64, "magnetic_order": "none", "dimensions_of_bonding": 3, "is_polar": false, "nearest_neighbours_Å": {"Cu–Al": 2.52, "La–Cu": 3.2}, "neighbours": {"La": "8 Cu at 3.20 Å and 8 Al at 3.42 Å", "Cu": "4 Al at 2.52 Å, 1 Cu at 2.57 Å and 4 La at 3.20 Å", "Al": "4 Cu at 2.52 Å, 4 Al at 2.93 Å and 4 La at 3.42 Å [distorted cuboctahedron]"}, "lowest_mixture_of_other_formulas": [{"formula": "La2Cu5Al5", "space_group": "Pmmm", "share_of_atoms": 0.8, "formation_energy_eV_per_atom": -0.451, "structure_is_from": "Alexandria"}, {"formula": "LaCuAl", "space_group": "Pnma", "share_of_atoms": 0.2, "formation_energy_eV_per_atom": -0.386, "structure_is_by_analogy": true}], "energy_above_that_mixture_meV_per_atom": 19}, "notes_on_the_results": {"notes": ["The relaxed crystal is itself among the listed phases, one from Alexandria.", "No lower state came from starting with parallel or opposed spins."]}, "run_times": {"relaxation_and_ground_state": ["The learned potential PET-MAD, first guess at the structure, which DFT may not use (5 atoms): 22 s on 4 vCPUs (AMD EPYC).", "r²SCAN single point, 10 runs: from 5 s (5 atoms, 392 k-points, light settings) to 17 s (10 atoms, 200 k-points, spin-polarised, light settings) on 4 vCPUs (AMD EPYC), summing to 86 s.", "r²SCAN single point (10 atoms, 288 k-points, spin-polarised, light settings): 13 s on 16 vCPUs (AMD EPYC).", "r²SCAN relaxation, 2 runs (5 atoms): 9 s (400 k-points, 6 steps) and 17 s (972 k-points, 4 steps) on 4 vCPUs (AMD EPYC).", "r²SCAN single point with band energies (5 atoms, 512 k-points, bands at 210 k-points): 10 s on 4 vCPUs (AMD EPYC).", "Together these used 13 vCPU-minutes."]}}